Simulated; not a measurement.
{"formula": "BaAu2Si", "space_group": "Pm", "property": "electric field gradients and quadrupole couplings", "method": {"name": "r²SCAN", "program": "dft", "known_error": "These runs use's own PAW data, which differ from the ground state's."}, "notes": ["The gradients are for atoms at rest. Vzz is the tensor's principal value of largest size. A coupling is the size of eQVzz/h, for the isotope's tabulated quadrupole moment Q (Stone, IAEA, INDC(NDS)-0833, 2021). A site's number counts its element's sites in the structure's order.", "Spin–orbit coupling is left out, which can move the gradients at and beside Au. In our tests it moved some heavy elements' by next to nothing, and Bi's in Bi₂Se₃ by over half."], "caution": "Some of these results are doubtful; see the notes after them.", "values": {"sites": {"Ba": {"Vzz_1e21_V_per_m2": -8.38, "asymmetry": 0.36, "isotope": "137Ba", "quadrupole_coupling_size_MHz": 47.8, "highest_NQR_line_MHz": 24.4}, "Au1": {"Vzz_1e21_V_per_m2": -45.0, "asymmetry": 0.58, "Vzz_axis": "along b", "isotope": "197Au", "quadrupole_coupling_size_MHz": 595, "highest_NQR_line_MHz": 314}, "Au2": {"Vzz_1e21_V_per_m2": -38.5, "asymmetry": 0.6, "Vzz_axis": "along a", "isotope": "197Au", "quadrupole_coupling_size_MHz": 509, "highest_NQR_line_MHz": 269}, "Si": {"Vzz_1e21_V_per_m2": 1.86, "asymmetry": 0.82}}}, "structure": {"cell": {"a": 4.747, "b": 4.613, "c": 5.092, "beta": 94.24}, "sites": [["Ba", "1a", 0, 0, 0], ["Au", "1a", 0.4838, 0, 0.5206], ["Au", "1b", 0.8225, 0.5, 0.4462], ["Si", "1b", 0.3211, 0.5, 0.5527]], "relaxed_in": "r²SCAN", "starting_structure": "a calculated one from the Alexandria database"}, "ground_state": {"method": "r²SCAN", "program": "dft", "energy_above_hull_meV_per_atom": 73, "magnetic_order": "none"}, "notes_on_the_results": {"notes": ["By Löwdin's projections in the DFT code, Au1's d orbitals hold 9.64 electrons, and dxy + dx²−y² − (dxz + dyz)/2 − dz² is +0.12, with z along the axis of Vzz; Au2's d orbitals hold 9.64 electrons, and dxy + dx²−y² − (dxz + dyz)/2 − dz² is +0.13, with z along the axis of Vzz. These counts move charge from anions to cations, so they compare only between sites with like neighbours, and to about 0.03 electron. A positive imbalance makes Vzz more positive, but uneven p orbitals, which aren't counted, often outweigh it.", "The gradient at Au1 and Au2 is less sure than the known error says. Those of linear gold(I) were 11 to 38% too small, and those of square-planar gold(III) up to 1.9 mm/s off, most of all where the measured one is near zero.", "At Ba and Si, a coarser mesh of k-points may change the gradient by up to a quarter, or by 0.04 × 10²¹ V/m² where it is small.", "Where the asymmetry is near 1, Vzz's sign and axis say little."]}, "run_times": {"this_property": ["r²SCAN single point with electric field gradients (4 atoms, 8,976 k-points): 62 s on 16 vCPUs (Intel Xeon).", "r²SCAN single point with electric field gradients on a coarser k-mesh as a check (4 atoms, 3,536 k-points): 3.7 min on 4 vCPUs (Intel Xeon).", "r²SCAN single point (4 atoms, 1,800 k-points): 22 s on 16 vCPUs (AMD EPYC).", "Together these used 37 vCPU-minutes."]}}